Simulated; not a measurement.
{"formula": "TaN", "space_group": "P-62m", "property": "dilute substitutional solute", "of": {"solute": "Ni"}, "method": {"name": "r²SCAN supercell, relaxed in a fixed cell and corrected for its strain", "program": "dft", "known_error": "In pure non-magnetic metals, plain r²SCAN missed 22 measured heats of solution by 0.13 eV on average and up to 0.5, 32 changes of volume by 0.6 Å³ and up to 3.8, with transition metals' the worst, and 18 bindings with a vacancy by 0.07 eV and up to 0.2, and all three heats at saturation were 0.3 to 0.7 eV too high; no compound was checked."}, "notes": ["One atom of Ni took the place of one of Ta or N in a supercell of 72 atoms that repeats every 10.2 Å, and the atoms were relaxed in the fixed cell. Each of three unlike sites was calculated.", "No site between the atoms was calculated. Each relaxation kept its starting symmetry, so a lower form with less would have been missed. Zero-point motion and the entropy of vibrations are left out.", "An element's sites are numbered in the order in which the structure lists them.", "The values leave out spin–orbit coupling."], "structure": {"cell": {"a": 5.201, "c": 2.908}, "sites": [["Ta", "1a", 0, 0, 0], ["Ta", "2d", "1/3", "2/3", 0.5], ["N", "3f", 0.3923, 0, 0]], "relaxed_in": "r²SCAN", "starting_structure": "a measured one from the Crystallography Open Database"}, "values": {"heat_of_solution_from_its_element_eV": null, "heat_of_solution_at_saturation_eV": null, "change_of_volume_Å3_per_solute_atom": null}, "ground_state": {"method": "r²SCAN", "program": "dft", "energy_above_hull_meV_per_atom": 0, "magnetic_order": "none"}, "notes_on_the_results": {"notes": ["With the Ni on Ta2, a check fails. The electrons or holes that it frees crowd the bands of so small a supercell, which can make its energy far too high. So the numbers below are only as calculated, and none counts as a value.", "Its heat of solution on Ta1 is 1.82 eV, counted from ferromagnetic fcc Ni (space group Fm-3m). That is for the growth of the host that favours the solute most, with a chemical potential, counted from the element at 0 K, of −1.69 eV for Ta, in equilibrium with N₂ gas at 1000 K and 1 bar. It would be 1.90 eV on Ta2 and 4.37 eV on N, in the growth that favours each. None of the compounds of Ni that were calculated would form first in that growth, so the heat at saturation is the same. The higher that is, the less dissolves.", "Relaxing moves the nearest atoms: 3 N by 0.03 Å inwards on average. By the cell's stress and the host's bulk modulus, each atom of Ni would shrink the crystal by 2.5 Å³, or 22% of a mean atom's volume. The Ni has a moment of 0.89 μB. A real solute's may fluctuate or be screened, which this calculation can't show, and its size and heat depend on it."]}, "run_times": {"this_property": ["Choice of a supercell: 3 s on 16 vCPUs (Intel Xeon).", "r²SCAN single point, 3 runs (6 atoms, 2,592 k-points): 24 to 29 s each on 4 vCPUs (AMD EPYC), summing to 80 s.", "r²SCAN single point, 6 runs (72 atoms): from 78 s (3×3×3 k-mesh, spin-polarised) to 7.8 min (6×6×6 k-mesh, spin-polarised) on 16 vCPUs, summing to 22 min.", "r²SCAN relaxation in a fixed cell, 8 runs (72 atoms, 3×3×3 k-mesh): from 36 s (5 steps) to 2.7 min (11 steps) on 16 vCPUs (AMD EPYC), summing to 12 min.", "Together these used 9.4 vCPU-hours.", "Its runs, timed or not, include those on the perfect crystal, but not any shared ones behind its elements' energies and its competing phases."]}}